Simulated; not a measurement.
{"material": "amorphous SiO₂/largely crystalline HfO₂ with an oxide layer of 50% Ta and 50% Y", "family": "dipole layers between amorphous silica and largely crystalline hafnia", "design": {"dopant": "Y", "codopant": "Ta", "share": 50}, "added_cations_1e14_per_cm2": {"Ta": 3.63, "Y": 3.63}, "method": "Learned potentials made this structure. NEP89 quenched the two films, and PET-MAD relaxed them, and then, with every mass set to 25 u, melted the middle of the stack at 5000 K, held it at 3200 K for 4.5 ps, cooled it to 1400 K in 9 ps and then to 100 K, and relaxed it. r²SCAN at 500 eV (PAW, Γ point, dipole correction) then relaxed it for up to 12 steps, towards 0.12 eV/Å. Atoms tagged 0 stayed where the potentials put them, and those tagged 2 moved as one body. The undoped stacks' and crystalline oxides' values were calculated beforehand in the DFT code, with the same PAW files. A threshold shift is the vacuum step of a blank, which is the same stack with a layer of HfO₂, less this stack's.", "check_against_measurements": "This method missed its check: for six elements, differences between mean shifts were 0.32 V off, where 0.25 was allowed and predicting no change gives 0.44. That supports a large change's direction, and not its size. The other quantities are unchecked. Measured with Y alone, in other stacks: −0.14 V for 0.1 nm of its oxide, and −0.22 V for 0.7 nm (Zheng et al., IEEE Transactions on Electron Devices, 2022).", "limits": "There is no silicon channel, gate metal or fixed charge, and the layer was put at the interface by hand. The potentials have no explicit long-range electrostatics. PET-MAD's energies favour large dipoles more than r²SCAN's do, so it probably exaggerates differences between layers. The slab's free faces can set its gap. The melt's height is fixed by an assumed volume for each oxide, which the added thickness mostly repeats.", "note": "This is one small glass. Its step scatters from glass to glass by 0.6 to 1.2 V, depending on the layer, so only the mean of many is a prediction. A state's shares are as the DFT code divides it among the atoms, and another division would give other shares.", "zero_of_the_shifts": "The blank only adds HfO₂ to HfO₂, which should shift nothing, yet its vacuum step lies 0.26 ± 0.05 V from that of the stack with no layer, for an unknown cause. So the zero of these shifts is unsure by about that much, and those from the blank were mostly more negative than the measured ones. This layer's mean shift is negative from the blank and positive from the stack with no layer, so the calculation doesn't show which way it moves a threshold.", "threshold_shift_of_all_cells_V": {"mean": -0.255, "standard_error": 0.076, "cells": 125, "mean_from_the_stack_with_no_layer": 0.014}, "r2SCAN": {"vacuum_step_hafnia_less_silica_eV": -1.582, "slab_gap_eV": 3.75, "highest_filled_state_shares": {"O": 0.94, "Si": 0.0, "Hf": 0.04, "Y": 0.01, "Ta": 0.0}, "lowest_empty_state_shares": {"O": 0.33, "Si": 0.01, "Hf": 0.01, "Y": 0.01, "Ta": 0.63}, "threshold_shift_V": -0.803, "largest_force_left_eV_per_angstrom": 0.084, "dopants": {"Ta": {"effective_coordination_number": 5.01, "oxygen_bond_angstrom": 1.953, "share_of_its_oxygens_on_Si": 0.4, "share_of_its_oxygens_on_Hf": 0.45}, "Y": {"effective_coordination_number": 4.5, "oxygen_bond_angstrom": 2.24, "share_of_its_oxygens_on_Si": 0.44, "share_of_its_oxygens_on_Hf": 0.39}}, "Si_O_Si_bridges": 42, "oxygens_on_one_Si": 12, "O_O_bonds": 0}, "structure_from_the_learned_potentials": {"cell_angstrom": [10.5, 10.5, 30.0], "elements": "O Si Si Si O O O Si O O O Si Si O Si O Si Si Si O Si O O Si O O O Si Si O O O O O Si O O Si O O Si O O O O Si O O Si O O O O Si O Si O O O Si Si O O Si O O O O O O O O Hf O O Hf O O O O Hf O O Hf Hf O Hf O O O Hf O Hf O O O O O Hf O Hf O O O Hf O O Hf O O Hf Hf O O Hf O O O O Hf Hf O O O O Hf O Hf O O Hf O O O Hf O O O Hf O Hf O O Hf O O O O Y O O O O Ta O O O O O O Ta Y O Ta O Y Y Ta", "tags": "111000111110010001101110010110011100010110000011001010110000011100100001212122111212211222111112212121112212111121222211221111222212112222221121111111111111111111111111", "positions_angstrom": [[5.206, 2.435, 12.111], [5.372, 7.088, 13.39], [6.375, 7.448, 9.385], [1.159, 3.825, 6.182], [6.919, 7.622, 6.198], [6.469, 1.469, 6.419], [10.125, 4.071, 10.083], [8.89, 3.614, 11.057], [9.501, 10.238, 12.829], [7.592, 0.615, 11.323], [1.584, 9.806, 10.784], [8.874, 3.632, 6.507], [10.361, 4.846, 8.683], [4.44, 0.02, 19.018], [3.841, 4.795, 5.986], [1.033, 4.197, 7.769], [7.846, 0.888, 7.096], [7.103, 1.397, 9.977], [4.769, 10.066, 10.013], [4.77, 3.497, 5.587], [7.778, 6.376, 11.998], [10.01, 0.785, 10.388], [2.331, 8.387, 13.452], [8.081, 8.376, 7.082], [1.217, 0.791, 8.419], [8.58, 4.966, 11.913], [1.856, 8.238, 7.6], [1.563, 8.93, 14.781], [0.655, 10.415, 9.649], [8.982, 2.022, 6.801], [10.392, 9.069, 9.051], [6.641, 6.136, 13.122], [5.542, 8.654, 10.045], [7.12, 10.234, 14.918], [2.26, 1.358, 7.316], [3.602, 4.779, 7.585], [3.718, 9.927, 8.809], [9.143, 0.883, 11.746], [2.317, 4.683, 5.393], [7.653, 2.943, 10.185], [3.844, 3.295, 11.669], [7.567, 8.204, 8.641], [1.594, 2.268, 6.167], [10.159, 4.002, 5.556], [4.715, 6.122, 5.664], [6.066, 3.047, 6.47], [9.398, 10.257, 15.595], [5.556, 0.98, 9.741], [0.318, 7.854, 8.075], [0.245, 6.421, 8.849], [4.273, 10.281, 11.531], [8.157, 9.908, 6.54], [4.39, 6.588, 14.574], [4.162, 3.597, 8.527], [9.524, 1.672, 17.227], [5.561, 9.79, 14.589], [7.372, 3.883, 5.946], [3.384, 2.216, 8.128], [7.768, 0.681, 8.682], [3.17, 9.232, 7.433], [5.41, 7.195, 6.674], [3.967, 3.806, 10.121], [7.045, 6.553, 10.55], [4.274, 1.089, 12.462], [5.585, 6.609, 8.189], [2.811, 0.039, 6.54], [2.911, 1.975, 12.112], [9.612, 7.793, 6.954], [8.996, 4.578, 7.83], [4.389, 8.449, 6.742], [5.712, 3.369, 8.042], [6.012, 8.588, 13.567], [4.252, 0.015, 24.178], [3.369, 4.53, 12.563], [5.724, 0.016, 22.793], [8.429, 10.484, 20.504], [2.96, 8.773, 24.55], [8.244, 7.014, 22.599], [4.174, 6.611, 18.625], [1.538, 5.241, 16.998], [0.525, 8.763, 19.429], [8.248, 3.515, 22.6], [7.258, 8.801, 20.948], [4.252, 3.516, 24.181], [6.836, 5.268, 23.084], [1.8, 5.294, 20.86], [8.412, 7.086, 20.528], [5.719, 7.017, 22.791], [0.153, 1.765, 24.601], [0.153, 8.767, 24.603], [3.113, 0.193, 20.501], [1.756, 1.705, 20.812], [8.257, 3.532, 20.519], [2.224, 8.733, 20.855], [7.024, 5.269, 20.979], [2.999, 0.017, 22.592], [5.4, 8.764, 24.606], [9.592, 7.376, 18.76], [9.504, 3.515, 24.181], [1.855, 5.977, 14.582], [1.586, 5.27, 23.079], [1.81, 10.414, 18.927], [9.364, 5.503, 17.122], [4.378, 3.497, 18.753], [1.589, 1.768, 23.078], [0.468, 7.019, 22.788], [9.523, 1.958, 20.25], [6.839, 1.766, 23.086], [4.284, 1.884, 20.707], [7.03, 1.758, 20.994], [0.491, 1.598, 18.886], [3.077, 6.769, 20.389], [5.724, 3.517, 22.794], [5.821, 1.17, 17.094], [1.588, 8.768, 23.076], [0.473, 0.018, 22.787], [0.151, 5.267, 24.603], [5.398, 5.267, 24.607], [1.616, 7.058, 18.953], [3.033, 3.523, 20.341], [9.502, 7.016, 24.18], [8.25, 0.01, 22.6], [6.962, 3.519, 18.981], [1.235, 3.52, 19.047], [1.472, 0.064, 14.779], [5.711, 1.794, 19.163], [2.997, 3.518, 22.596], [9.507, 0.014, 24.18], [8.21, 5.268, 24.554], [8.213, 1.768, 24.555], [7.704, 0.238, 17.012], [2.957, 5.272, 24.55], [0.05, 8.355, 14.359], [9.825, 8.718, 20.973], [6.838, 8.766, 23.084], [2.992, 7.026, 22.594], [0.472, 3.518, 22.788], [2.96, 1.769, 24.549], [4.249, 7.018, 24.179], [5.401, 1.766, 24.606], [0.39, 5.444, 18.668], [4.338, 5.169, 20.7], [8.21, 8.766, 24.557], [5.699, 5.229, 19.123], [7.3, 0.47, 18.951], [8.699, 7.664, 12.497], [4.356, 7.075, 12.128], [7.098, 6.802, 19.065], [3.238, 6.621, 16.504], [9.476, 5.128, 20.157], [0.125, 2.868, 14.856], [1.388, 6.493, 11.765], [9.305, 2.463, 12.149], [0.254, 1.278, 15.739], [7.57, 8.802, 17.307], [4.743, 9.26, 15.843], [2.133, 8.522, 16.244], [4.686, 0.517, 13.933], [6.398, 5.856, 16.991], [9.795, 10.272, 18.921], [8.658, 8.93, 14.276], [0.523, 8.439, 11.99], [8.274, 7.433, 15.284], [2.77, 6.316, 12.952], [1.636, 1.527, 16.99], [0.167, 4.981, 15.397], [3.617, 0.127, 17.024], [7.888, 6.898, 17.255]]}, "structure_after_r2SCAN": {"cell_angstrom": [10.5, 10.5, 30.0], "elements": "O Si Si Si O O O Si O O O Si Si O Si O Si Si Si O Si O O Si O O O Si Si O O O O O Si O O Si O O Si O O O O Si O O Si O O O O Si O Si O O O Si Si O O Si O O O O O O O O Hf O O Hf O O O O Hf O O Hf Hf O Hf O O O Hf O Hf O O O O O Hf O Hf O O O Hf O O Hf O O Hf Hf O O Hf O O O O Hf Hf O O O O Hf O Hf O O Hf O O O Hf O O O Hf O Hf O O Hf O O O O Y O O O O Ta O O O O O O Ta Y O Ta O Y Y Ta", "tags": "111000111110010001101110010110011100010110000011001010110000011100100001212122111212211222111112212121112212111121222211221111222212112222221121111111111111111111111111", "positions_angstrom": [[5.14, 2.452, 12.133], [5.254, 7.044, 13.345], [6.364, 7.452, 9.376], [1.159, 3.825, 6.182], [6.919, 7.622, 6.198], [6.469, 1.469, 6.419], [10.111, 4.083, 10.089], [8.863, 3.616, 11.042], [9.428, 10.224, 12.806], [7.555, 0.628, 11.304], [1.552, 9.815, 10.798], [8.874, 3.632, 6.507], [10.361, 4.846, 8.683], [4.277, -0.031, 18.949], [3.841, 4.795, 5.986], [1.033, 4.197, 7.769], [7.846, 0.888, 7.096], [7.084, 1.408, 9.956], [4.772, 10.072, 10.004], [4.77, 3.497, 5.587], [7.691, 6.347, 11.984], [9.98, 0.777, 10.378], [2.203, 8.353, 13.416], [8.081, 8.376, 7.082], [1.217, 0.791, 8.419], [8.527, 4.956, 11.908], [1.856, 8.238, 7.6], [1.429, 8.881, 14.746], [0.644, 10.424, 9.648], [8.982, 2.022, 6.801], [10.392, 9.069, 9.051], [6.54, 6.099, 13.093], [5.551, 8.665, 10.041], [6.998, 10.196, 14.87], [2.26, 1.358, 7.316], [3.602, 4.779, 7.585], [3.718, 9.927, 8.809], [9.104, 0.882, 11.729], [2.317, 4.683, 5.393], [7.633, 2.953, 10.163], [3.782, 3.289, 11.645], [7.567, 8.204, 8.641], [1.594, 2.268, 6.167], [10.159, 4.002, 5.556], [4.715, 6.122, 5.664], [6.066, 3.047, 6.47], [9.265, 10.219, 15.567], [5.538, 0.995, 9.723], [0.318, 7.854, 8.075], [0.245, 6.421, 8.849], [4.271, 10.283, 11.517], [8.157, 9.908, 6.54], [4.268, 6.543, 14.519], [4.162, 3.597, 8.527], [9.384, 1.632, 17.196], [5.436, 9.758, 14.543], [7.372, 3.883, 5.946], [3.384, 2.216, 8.128], [7.768, 0.681, 8.682], [3.17, 9.232, 7.433], [5.41, 7.195, 6.674], [3.959, 3.81, 10.112], [6.993, 6.522, 10.53], [4.214, 1.093, 12.439], [5.585, 6.609, 8.189], [2.811, 0.039, 6.54], [2.853, 1.956, 12.041], [9.612, 7.793, 6.954], [8.996, 4.578, 7.83], [4.389, 8.449, 6.742], [5.712, 3.369, 8.042], [5.876, 8.553, 13.521], [4.121, -0.055, 24.117], [3.248, 4.513, 12.515], [5.594, -0.054, 22.732], [8.266, 10.418, 20.441], [2.829, 8.702, 24.489], [8.114, 6.944, 22.537], [4.005, 6.538, 18.554], [1.37, 5.166, 16.914], [0.362, 8.693, 19.366], [8.117, 3.445, 22.539], [7.09, 8.731, 20.882], [4.121, 3.445, 24.119], [6.705, 5.198, 23.023], [1.664, 5.226, 20.807], [8.253, 7.01, 20.461], [5.588, 6.946, 22.73], [0.022, 1.695, 24.54], [0.022, 8.696, 24.542], [2.963, 0.125, 20.438], [1.612, 1.642, 20.758], [8.107, 3.468, 20.46], [2.056, 8.664, 20.798], [6.885, 5.212, 20.916], [2.868, -0.054, 22.531], [5.269, 8.694, 24.545], [9.416, 7.315, 18.678], [9.373, 3.445, 24.12], [1.723, 5.917, 14.502], [1.455, 5.2, 23.018], [1.649, 10.346, 18.877], [9.212, 5.455, 17.03], [4.214, 3.437, 18.695], [1.458, 1.697, 23.016], [0.337, 6.948, 22.727], [9.366, 1.894, 20.198], [6.708, 1.695, 23.025], [4.132, 1.819, 20.648], [6.879, 1.69, 20.932], [0.346, 1.538, 18.848], [2.921, 6.703, 20.325], [5.593, 3.446, 22.732], [5.674, 1.138, 17.039], [1.458, 8.698, 23.015], [0.342, -0.053, 22.726], [0.02, 5.197, 24.542], [5.267, 5.197, 24.545], [1.448, 6.978, 18.897], [2.889, 3.462, 20.285], [9.371, 6.946, 24.119], [8.119, -0.061, 22.539], [6.806, 3.459, 18.925], [1.085, 3.462, 18.994], [1.353, 0.013, 14.772], [5.558, 1.736, 19.102], [2.866, 3.448, 22.535], [9.376, -0.057, 24.118], [8.08, 5.198, 24.493], [8.082, 1.698, 24.494], [7.563, 0.193, 16.968], [2.826, 5.202, 24.489], [-0.081, 8.318, 14.321], [9.668, 8.631, 20.906], [6.707, 8.696, 23.022], [2.862, 6.955, 22.533], [0.341, 3.448, 22.727], [2.83, 1.698, 24.488], [4.118, 6.948, 24.118], [5.27, 1.695, 24.545], [0.234, 5.374, 18.575], [4.2, 5.119, 20.634], [8.08, 8.695, 24.495], [5.547, 5.17, 19.054], [7.129, 0.394, 18.897], [8.593, 7.648, 12.467], [4.255, 7.033, 12.071], [6.932, 6.75, 19.003], [3.087, 6.528, 16.437], [9.32, 5.055, 20.064], [-0.017, 2.825, 14.82], [1.277, 6.507, 11.69], [9.277, 2.462, 12.128], [0.117, 1.241, 15.709], [7.43, 8.756, 17.244], [4.605, 9.232, 15.788], [1.98, 8.427, 16.197], [4.58, 0.514, 13.918], [6.253, 5.794, 16.926], [9.632, 10.212, 18.874], [8.543, 8.9, 14.236], [0.411, 8.444, 11.925], [8.138, 7.403, 15.23], [2.647, 6.3, 12.884], [1.498, 1.486, 16.959], [0.012, 4.942, 15.295], [3.472, 0.104, 16.953], [7.739, 6.846, 17.194]]}, "run_times": ["melt and quench of 2 cells with the learned potential PET-MAD, 64 runs (168 atoms): 2,266 to 6,217 s each on 4 vCPUs (AMD EPYC, Intel Xeon).", "r²SCAN relaxation, 128 runs (168 atoms): 132 to 744 s each on 16 vCPUs (AMD EPYC, Intel Xeon).", "HSE06 single point, 4 runs (168 atoms): 416 to 631 s each on 16 vCPUs (AMD EPYC)."]}